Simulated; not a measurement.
{"material": "ZrIr₂ on AlN(0001)", "family": "contacts to nitride semiconductors", "design": {"semiconductor": "AlN", "face": "(0001)", "contact": "ZrIr2"}, "name": "ZrIr₂ on AlN(0001)", "semiconductor": "AlN", "semiconductor_face": "(0001)", "contact": "ZrIr2", "contact_structure": "relaxed from COD 1522490", "contact_space_group": "Fd-3m", "spin": "none, so any magnetic order is left out", "terminating_element": null, "segregated_element": null, "method": "Periodic cells of alternating semiconductor and contact, each with two interfaces and its own orientation of the contact, which takes the strain. The learned potential PET-MAD chose each cell's endings and arrangement. Our DFT code then relaxed all but the semiconductor's middle in r²SCAN (PAW, 480 eV). A barrier joins r²SCAN's Fermi level to the bulk's HSE06 band edges through the electrostatic potential in that middle, with spin–orbit coupling in the valence edge. It is the named face's, and the interface energy is the mean of that face's and the opposite one's. The interface energy is against the bulk semiconductor and the strained contact, whose strain energy is the learned potential's, at the chemical potentials given, which are in the middle of any range that is left free, and against the pure element for any added atoms. That with no reservoir has each cell at the potentials that favour it least, of those that the two crystals allow. A relaxation has settled once its forces are under 0.12 eV/Å and the next step promises under 0.03 eV, or once they are under 0.35 eV/Å and two steps have gained under 0.03 eV.", "check_against_measurements": {"summary": "This method failed its comparison with measurements on such contacts. Against published electron barriers of 13 contacts on GaN and AlN, it was 1.16 eV off (root mean square), though studies of n-type and p-type layers differ by more than that among themselves. Within one study, the difference between two contacts was 1.00 eV off, which is worse than the 0.42 eV of predicting none. AlGaN₂, BN, most compounds and interface energies are unchecked. That comparison came before the search was made to favour stoichiometric faces, and a rerun of most of its cases was still worse than predicting none. The calculated gaps of GaN and AlN are 3.15 and 5.61 eV, against a measured 3.43 (Liu et al., MRS Proceedings) and 6.02 (Physical Review B 82, 075208, 2010). So these values are this method's, and aren't known to be a real contact's.", "properties": {}}, "notes": ["with one cell, the barrier is that of the arrangement found, and another search could give a different one", "on this polar face the barrier is rough, as the potential's slope in the semiconductor's middle is followed in a straight line to the face", "every interface is clean and at 0 K; the search lets the outer 3 to 4 Å of each crystal mix, which for a reactive metal can take up most or all of the contact, as that may be only 11 Å thick", "the search is short and can miss the lowest arrangement, and the barriers have no image lowering or band bending", "the k-mesh is shifted to leave out the zone's centre, so states at a band's very edge aren't sampled; a negative barrier means that the Fermi level lies in the band, and its size is rough", "VASP supplied the band edges' small steps from the k-mesh to the true extrema, and the spin–orbit shift", "in choosing the cells, any more or less N than a stoichiometric face has was priced at whichever end of the semiconductor's range of chemical potentials favours it least", "the search could add or remove outer atoms, so the element that meets the contact needn't be the one that usually ends this face"], "electron_barrier_eV": 2.7, "hole_barrier_eV": 2.91, "hse06_band_gap_eV": 5.61, "interface_energy_J_per_m2": 1.96, "interface_energy_with_no_reservoir_J_per_m2": 2.86, "values_are": "means over the cells", "cells_without_a_result": 0, "barrier_standard_error_eV": 0.27, "barrier_standard_error_is": "from the 0.27 eV by which such a contact's cells usually scatter", "chemical_potentials_against_the_elements_eV": {"Al": -1.63, "N": -1.63, "Zr": -1.12, "Ir": -0.56}, "cells": [{"contact_face": "(111)", "contact_strains_percent": [3.0, 3.0], "area_angstrom2": 25.1, "formula": "Al26Ir11N26Zr8", "electron_barrier_eV": 2.7, "hole_barrier_eV": 2.91, "interface_energy_J_per_m2": 1.96, "rough_electron_barrier_at_the_opposite_face_eV": 1.49, "k_mesh": [6, 6, 1], "largest_force_eV_per_angstrom": 0.105, "relaxation_settled": true, "thickest_mixed_layer_angstrom": 0.0, "contact_atoms": 19, "contact_atoms_over_3.6_angstrom_from_the_semiconductors": 12, "structure_from_the_learned_potential": {"lattice_angstrom": [[0.0, 5.38, 0.0], [-4.659, -2.69, 0.0], [1.327, 1.099, 35.426]], "species": ["Ir", "Ir", "Ir", "Zr", "Zr", "Zr", "N", "N", "N", "Al", "Al", "Al", "N", "N", "N", "Al", "Al", "Al", "N", "N", "N", "Al", "Al", "Al", "N", "N", "N", "Al", "Al", "Al", "N", "N", "N", "Al", "Al", "Al", "N", "N", "N", "Al", "Al", "Al", "N", "N", "N", "Al", "Al", "Al", "N", "N", "N", "Al", "Al", "Al", "N", "N", "Al", "Al", "Zr", "Ir", "Ir", "Ir", "Zr", "Ir", "Zr", "Ir", "Ir", "Ir", "Zr", "Ir", "Zr"], "cartesian_positions_angstrom": [[-4.084, -0.536, -14.366], [-1.535, 3.867, -14.446], [-3.657, 2.119, -14.322], [-1.528, 0.864, -13.116], [-3.093, 3.577, -12.076], [-4.67, 0.878, -12.023], [-4.614, 2.662, -10.347], [-1.553, 2.737, -10.337], [-3.151, -0.024, -10.345], [-0.042, 1.761, -9.658], [-1.556, -0.844, -9.661], [-3.06, 1.768, -9.656], [-0.008, 1.787, -7.798], [-3.098, 1.788, -7.797], [-1.553, -0.887, -7.799], [-3.11, -0.003, -7.161], [0.003, 5.377, -7.16], [-1.553, 2.694, -7.162], [-3.108, -0.001, -5.289], [0.001, -0.002, -5.289], [-1.553, 2.691, -5.29], [-0.001, 1.792, -4.667], [-1.554, 4.483, -4.667], [-3.106, 1.793, -4.667], [0.0, 1.793, -2.781], [-1.553, 4.483, -2.781], [-3.106, 1.793, -2.781], [-3.106, 0.0, -2.193], [0.0, 0.0, -2.193], [-1.553, 2.69, -2.193], [-3.106, 0.0, -0.294], [0.0, 0.0, -0.294], [-1.553, 2.69, -0.294], [0.0, 1.793, 0.294], [-1.553, 4.483, 0.294], [-3.106, 1.793, 0.294], [0.0, 1.793, 2.193], [-1.553, 4.483, 2.193], [-3.106, 1.793, 2.193], [-3.106, 0.0, 2.781], [0.0, 0.0, 2.781], [-1.553, 2.69, 2.781], [-3.106, -0.0, 4.674], [-0.0, 0.001, 4.675], [-1.553, 2.69, 4.808], [0.05, 1.765, 5.254], [-1.553, 4.542, 5.252], [-3.157, 1.764, 5.251], [-1.555, 4.518, 7.175], [0.03, 1.777, 7.18], [-3.134, 1.775, 7.174], [-0.003, -0.005, 7.848], [-3.102, 0.002, 7.855], [-1.554, 2.691, 7.241], [-4.627, -2.674, 9.689], [-3.14, 0.039, 9.703], [-3.311, 1.735, 10.607], [-4.447, -0.979, 10.561], [-1.566, -0.555, 11.156], [-1.483, 1.96, 12.319], [-3.636, -1.905, 12.747], [-3.969, 0.816, 12.901], [-1.639, -0.571, 14.283], [-0.335, 1.852, 14.711], [-3.19, 2.094, 15.263], [-1.1, 3.383, 16.726], [-3.256, -0.311, 16.708], [-0.725, 0.666, 17.019], [-3.254, 2.116, 18.386], [-1.903, -0.781, 18.932], [-0.137, 2.094, 19.268]]}, "structure_relaxed_in_r2scan": {"lattice_angstrom": [[0.0, 5.38, 0.0], [-4.659, -2.69, 0.0], [1.324, 1.066, 35.209]], "species": ["Ir", "Ir", "Ir", "Zr", "Zr", "Zr", "N", "N", "N", "Al", "Al", "Al", "N", "N", "N", "Al", "Al", "Al", "N", "N", "N", "Al", "Al", "Al", "N", "N", "N", "Al", "Al", "Al", "N", "N", "N", "Al", "Al", "Al", "N", "N", "N", "Al", "Al", "Al", "N", "N", "N", "Al", "Al", "Al", "N", "N", "N", "Al", "Al", "Al", "N", "N", "Al", "Al", "Zr", "Ir", "Ir", "Ir", "Zr", "Ir", "Zr", "Ir", "Ir", "Ir", "Zr", "Ir", "Zr"], "cartesian_positions_angstrom": [[-3.611, -0.294, -14.344], [-1.511, 3.366, -14.344], [-4.061, 2.378, -14.252], [-1.536, 0.914, -13.053], [-3.099, 3.593, -12.045], [-4.646, 0.886, -12.05], [-4.614, 2.665, -10.291], [-1.553, 2.74, -10.277], [-3.148, -0.027, -10.279], [-0.041, 1.768, -9.657], [-1.55, -0.85, -9.655], [-3.064, 1.769, -9.656], [-0.01, 1.787, -7.764], [-3.097, 1.788, -7.763], [-1.552, -0.884, -7.763], [-3.111, -0.003, -7.171], [0.006, 5.377, -7.168], [-1.553, 2.696, -7.171], [-3.108, -0.001, -5.275], [0.002, -0.001, -5.274], [-1.553, 2.692, -5.275], [-0.001, 1.793, -4.677], [-1.553, 4.484, -4.677], [-3.105, 1.793, -4.677], [0.0, 1.793, -2.781], [-1.553, 4.483, -2.781], [-3.106, 1.793, -2.781], [-3.106, 0.0, -2.193], [0.0, 0.0, -2.193], [-1.553, 2.69, -2.193], [-3.106, 0.0, -0.294], [0.0, 0.0, -0.294], [-1.553, 2.69, -0.294], [0.0, 1.793, 0.294], [-1.553, 4.483, 0.294], [-3.106, 1.793, 0.294], [0.0, 1.793, 2.193], [-1.553, 4.483, 2.193], [-3.106, 1.793, 2.193], [-3.106, 0.0, 2.781], [0.0, 0.0, 2.781], [-1.553, 2.69, 2.781], [-3.107, -0.002, 4.678], [-0.0, -0.0, 4.68], [-1.553, 2.69, 4.672], [-0.002, 1.794, 5.275], [-1.554, 4.481, 5.272], [-3.104, 1.793, 5.271], [-1.556, 4.482, 7.169], [0.0, 1.794, 7.175], [-3.106, 1.791, 7.166], [-0.005, -0.005, 7.782], [-3.101, 0.002, 7.789], [-1.556, 2.694, 7.753], [-4.628, -2.662, 9.631], [-3.134, 0.058, 9.649], [-3.159, 1.83, 10.398], [-4.571, -0.903, 10.384], [-1.568, -0.643, 10.963], [-1.456, 1.918, 12.297], [-3.575, -1.886, 12.596], [-3.951, 0.843, 12.74], [-1.575, -0.59, 14.115], [-0.274, 1.829, 14.57], [-3.126, 2.082, 15.132], [-0.961, 3.399, 16.568], [-3.167, -0.326, 16.525], [-0.66, 0.669, 16.881], [-3.162, 2.104, 18.262], [-1.864, -0.88, 18.736], [-0.081, 2.065, 19.144]]}}], "notes_on_the_results": {"notes": ["the search could add or remove atoms at the chemical potentials given, as if from a reservoir, and the interface energy includes what that gained; had the two crystals been their only source, with pure elements left over, the same cells would give 2.86 J/m², or less if those elements reacted in turn"]}, "run_times": ["structure search with the learned potential PET-MAD (71 atoms): 480 s on 16 vCPUs (AMD EPYC).", "r²SCAN relaxation in our DFT code (71 atoms): 223 s on 16 vCPUs (AMD EPYC).", "r²SCAN single point in our DFT code (71 atoms): 114 s on 16 vCPUs (AMD EPYC)."]}